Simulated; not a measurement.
{"formula": "ScTiAu4Al2", "space_group": "P4/mmm", "property": "orbital make-up of the electronic states", "method": {"name": "r²SCAN, with Löwdin's projections of the states", "program": "our DFT code", "known_error": "In our tests on 61 crystals, our DFT code and VASP agreed within 0.05 eV on a centre and 1 point on a share nine times in ten, but another choice of orbitals often changes a share by 10 to 60% of itself, and typically moves a centre by 0.1 eV, or by 0.3 for an early metal's d and 0.7 for a metal's p."}, "notes": ["Our DFT code projects the states on free atoms' orbitals, made orthogonal by Löwdin's method, and our own script averages over energy, so counts and shares are approximate.", "A shell's centre is the mean energy of the middle 80% of its filled states, over all its element's atoms, and its marks are the means around their 10% and 90% points. Its count includes its share of the bonds, so a formally empty shell has one too.", "Energies are from the Fermi level, and states are counted down to −12 eV, or −17 for Sc 3d, Ti 3d and Al 3p. A shell may have gaps between its marks, so its centre is a mean and needn't be a level. Weight in a distant band can pull a mark far out, and the centre too.", "Densities of states are of both spins, and are converged to about 5%, except beside narrow peaks and in dips. Those at the Fermi level are averaged over about 0.1 eV, so beside a steep edge they take in its tail.", "The rest of the states lies in shells that aren't named, such as most elements' outer s, or in no orbital, as between the atoms. Most metals' empty p shells aren't projected on, so their neighbours' counts and shares take in part of that weight.", "The d shell of Sc is wide enough to take in part of the neighbours' states, so its weight in the filled states and at the Fermi level can be too high.", "These states are calculated without spin–orbit coupling, which would split Au 5d."], "structure": {"cell": {"a": 4.57, "c": 6.512}, "sites": [["Sc", "1a", 0, 0, 0], ["Ti", "1d", 0.5, 0.5, 0.5], ["Au", "4i", 0, 0.5, 0.2595], ["Al", "1b", 0, 0, 0.5], ["Al", "1c", 0.5, 0.5, 0]], "relaxed_in": "r²SCAN", "starting_structure": "a calculated one from the Open Quantum Materials Database"}, "values": {"filled_shells": {"Sc 3d": {"electrons_per_atom": 2.0, "centre_eV": -2.81, "lower_mark_eV": -6.7, "upper_mark_eV": -0.3}, "Ti 3d": {"electrons_per_atom": 2.9, "centre_eV": -2.26, "lower_mark_eV": -6.4, "upper_mark_eV": -0.3}, "Au 5d": {"electrons_per_atom": 9.6, "centre_eV": -5.51, "lower_mark_eV": -6.7, "upper_mark_eV": -3.9}, "Al 3p": {"electrons_per_atom": 2.7, "centre_eV": -3.88, "lower_mark_eV": -7.4, "upper_mark_eV": -0.7}}, "states_at_the_fermi_level_per_eV_per_atom": 0.31, "mean_states_per_eV_per_atom_in_ranges_from_the_fermi_level": {"−1.5 to 0 eV": 0.43, "−0.3 to 0 eV": 0.36, "0 to 0.3 eV": 0.32, "0 to 1.5 eV": 0.75}, "shares_at_the_fermi_level_percent": {"Ti 3d": 35, "Sc 3d": 20, "Al 3p": 19, "Au 5d": 11, "the rest": 16}, "states_at_the_fermi_level_per_eV_per_atom_of_its_element": {"Sc 3d": 0.48, "Ti 3d": 0.85, "Au 5d": 0.066, "Al 3p": 0.23}}, "ground_state": {"method": "r²SCAN", "program": "our DFT code", "energy_above_hull_meV_per_atom": 41, "magnetic_order": "none"}, "notes_on_the_results": {"notes": ["Within 1.5 eV of the Fermi level the density of states, per eV and atom and averaged over about 0.1 eV, is highest (1.27) at +0.95 eV. Within 1.5 eV of the Fermi level it is lowest (0.31) at the Fermi level."]}, "run_times": {"this_property": ["Our DFT code, r²SCAN single point with density of states (8 atoms, 384 k-points, 2,250-point k-mesh for the density of states): 11 s on 16 vCPUs (AMD EPYC)."]}}